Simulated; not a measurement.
{"formula": "Ca2RhZn3", "space_group": "P6_3/mmc", "property": "orbital make-up of the electronic states", "method": {"name": "r²SCAN, with Löwdin's projections of the states", "program": "our DFT code", "known_error": "In our tests on 61 crystals, our DFT code and VASP agreed within 0.05 eV on a centre and 1 point on a share nine times in ten, but another choice of orbitals often changes a share by 10 to 60% of itself, and typically moves a centre by 0.1 eV, or by 0.3 for an early metal's d and 0.7 for a metal's p."}, "notes": ["Our DFT code projects the states on free atoms' orbitals, made orthogonal by Löwdin's method, and our own script averages over energy, so counts and shares are approximate.", "A shell's centre is the mean energy of the middle 80% of its filled states, over all its element's atoms, and its marks are the means around their 10% and 90% points. Its count includes its share of the bonds, so a formally empty shell has one too.", "In our tests against measurement (in arXiv:1505.05245 and arXiv:2007.11150), r²SCAN put the d states of Zn and Cd 1.6 to 3.2 eV too high.", "Energies are from the Fermi level, and states are counted down to −12 eV, or −17 for Zn 3d. A shell may have gaps between its marks, so its centre is a mean and needn't be a level. Weight in a distant band can pull a mark far out, and the centre too.", "Densities of states are of both spins, and are converged to about 5%, except beside narrow peaks and in dips. Those at the Fermi level are averaged over about 0.1 eV, so beside a steep edge they take in its tail.", "The empty d shell of Ca is projected on for the shares, and not for the counts.", "The d shell of Ca is wide enough to take in part of the neighbours' states, so its weight at the Fermi level can be too high."], "caution": "Some of these results are doubtful; see the notes after them.", "values": {"filled_shells": {"Rh 4d": {"electrons_per_atom": 8.9, "centre_eV": -2.03, "lower_mark_eV": -3.3, "upper_mark_eV": -1.2}, "Zn 3d": {"electrons_per_atom": 10.0, "centre_eV": -7.3, "lower_mark_eV": -7.7, "upper_mark_eV": -7.0}}, "states_at_the_fermi_level_per_eV_per_atom": 0.56, "mean_states_per_eV_per_atom_in_ranges_from_the_fermi_level": {"−1.5 to 0 eV": 0.49, "−0.3 to 0 eV": 0.48, "0 to 0.3 eV": 0.52, "0 to 1.5 eV": 0.46}, "shares_at_the_fermi_level_percent": {"Ca 3d": 32, "Rh 4d": 18, "Zn 3d": 1, "the rest": 49}, "states_at_the_fermi_level_per_eV_per_atom_of_its_element": {"Ca 3d": 0.54, "Rh 4d": 0.59, "Zn 3d": 0.011}}, "structure": {"cell": {"a": 5.373, "c": 8.957}, "sites": [["Ca", "4f", "1/3", "2/3", 0.0543], ["Rh", "2a", 0, 0, 0], ["Zn", "6h", 0.8384, 0.6768, 0.25]], "relaxed_in": "r²SCAN", "starting_structure": "a guess, made by putting other elements into another crystal's structure, and relaxing or resizing it with learned potentials"}, "ground_state": {"method": "r²SCAN", "program": "our DFT code", "energy_above_hull_meV_per_atom": 0, "magnetic_order": "none"}, "notes_on_the_results": {"notes": ["Within 1.5 eV of the Fermi level the density of states, per eV and atom and averaged over about 0.1 eV, is highest (0.74) at the lower end of that range. Within 1.5 eV of the Fermi level it is lowest (0.30) at −0.35 eV.", "The rest of the states lies in shells that aren't named, such as most elements' outer s, or in no orbital, as between the atoms. At the Fermi level it is so large that the named shells are a poor description. Most metals' empty p shells aren't projected on, so their neighbours' counts and shares take in part of that weight.", "The remaining notes are on the crystal's structure and ground state.", "Learned potentials relaxed some other structures of this formula and put them higher, and DFT didn't calculate them, so one may still be lower."]}, "run_times": {"this_property": ["Our DFT code, r²SCAN single point with density of states, 2 runs (12 atoms, 256 k-points, 1,568-point k-mesh for the density of states): 16 to 24 s each on 16 vCPUs (AMD EPYC).", "Of these, the runs added for the analysis of the shells (methods run: r²SCAN) used 4.3 vCPU-minutes.", "Of these, the runs added for the analysis of the Fermi level (methods run: r²SCAN) used 6.4 vCPU-minutes.", "A calculation may also rest on runs that weren't added for it."]}}